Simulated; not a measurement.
{"formula": "CaYZn10", "space_group": "Pmmm", "property": "plasma frequency and Fermi velocity", "method": {"name": "r²SCAN", "program": "The DFT code and BoltzTraP2 26.3.1", "known_error": "In our tests on 28 metals, its plasma frequencies missed the measured ones by 13% in the median and were mostly too high, most of all in the magnets Fe and FeSn, at 1.7 and 2.6 times the measured."}, "notes": ["BoltzTraP2 interpolated the bands from 3120 irreducible k-points. The sums over the Fermi surface are at 300 K, without spin–orbit coupling. The plasma frequency is Drude's, unscreened. All electrons are taken to have one mean free path λ, which isn't calculated. Correlations that make electrons heavier are left out."], "values": {"plasma_frequency_eV": 5.19, "rms_fermi_velocity_1e5_m_per_s": 7.69, "resistivity_times_mean_free_path_1e-16_ohm_m2": 15.0, "lowest_plasma_frequency_eV": 4.34, "highest_plasma_frequency_eV": 6.02, "resistivity_times_mean_free_path_along_best_axis_1e-16_ohm_m2": 12.3, "resistivity_times_mean_free_path_along_worst_axis_1e-16_ohm_m2": 19.3}, "structure": {"cell": {"a": 4.155, "b": 5.29, "c": 9.158}, "sites": [["Ca", "1a", 0, 0, 0], ["Y", "1g", 0, 0.5, 0.5], ["Zn", "1d", 0.5, 0, 0.5], ["Zn", "1f", 0.5, 0.5, 0], ["Zn", "2q", 0, 0, 0.3316], ["Zn", "2r", 0, 0.5, 0.1656], ["Zn", "4v", 0.5, 0.2545, 0.2556]], "relaxed_in": "r²SCAN", "starting_structure": "a calculated one from the Alexandria database"}, "ground_state": {"method": "r²SCAN", "program": "dft", "energy_above_hull_meV_per_atom": 0, "magnetic_order": "none"}, "notes_on_the_results": {"notes": ["The plasma frequency is 6.02 eV along a, 5.07 along b and 4.34 along c, with a root mean square of 5.19. On their own k-mesh, these sums have 0.29 states per eV and atom at the Fermi level.", "The resistivity times λ is 12.3 × 10⁻¹⁶ Ω m² along a, 14.9 along b and 19.3 along c, with a harmonic mean of 15.0."]}, "run_times": {"this_property": ["r²SCAN single point with band energies, 10 runs (12 atoms, 210 k-points): from 11 s (bands at 75 k-points) to 41 s (bands at 1,560 k-points) on 16 vCPUs (AMD EPYC), summing to 4.1 min.", "BoltzTraP2, band interpolation and Boltzmann transport, 5 runs (12 atoms): from 7 s (6 bands, 75 irreducible k-points) to 59 s (7 bands, 3,120 irreducible k-points) on 4 vCPUs (Intel Xeon), summing to 96 s.", "Together these used 72 vCPU-minutes."]}}